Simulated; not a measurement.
{"formula": "WO2F2", "space_group": "Pmc2_1", "property": "Seebeck coefficient against doping and temperature", "of": {"carriers": "electrons"}, "method": {"name": "Boltzmann equation at a constant relaxation time, on r²SCAN's bands with spin–orbit coupling and without rVV10", "program": "The DFT code and BoltzTraP2 26.3.1", "known_error": "In our only tests with gaps over 1 eV in r²SCAN, on three oxides and TiCoSb, whose gaps reach 2.2 eV, it fell short of all 14 measured coefficients, typically by a third."}, "notes": ["BoltzTraP2 interpolated the bands from 361 k-points that symmetry leaves distinct, and misses further points near the edges by about 2 meV.", "Each mass is that of one parabolic band with as many electrons and the same conductivity or Seebeck coefficient.", "While one sign of carrier conducts, the coefficient depends on how the relaxation time changes with energy, and not on its length. The second set of values has scattering in proportion to the density of states, which in doped crystals missed measurements by more, nearly always falling short, and sometimes had the wrong sign.", "The highest power factor is sought among the dopings of 10¹⁷ to 10²¹ per cm³ that give the coefficient the carriers' own sign, and leave the Fermi level within 0.5 eV of the gap.", "Doping only moves the Fermi level in the static crystal's bands, which is crude at 10²¹ per cm³. Phonon drag and polarons are left out, and whether the crystal can be so doped or so heated isn't calculated.", "The remaining notes are on the crystal's structure and ground state.", "The gap in r²SCAN+rVV10 is typically 20 to 30% too narrow, by our tests."], "caution": "Some of these results are doubtful; see the notes after them.", "values": {"net_doping_per_cm3": [1e+18, 1e+19, 1e+20, 1e+21], "seebeck_coefficient_microvolt_per_K": {"300 K": [-553, -355, -159, -25], "600 K": [-615, -417, -219, -49], "900 K": [-651, -453, -255, -71]}, "seebeck_coefficient_with_scattering_by_density_of_states_microvolt_per_K": {"300 K": [-545, -347, -154, -23], "600 K": [-609, -411, -214, -46], "900 K": [-645, -447, -249, -65]}, "seebeck_coefficient_by_axis_microvolt_per_K": {"a": {"300 K": [-488, -290, -104, -70], "600 K": [-578, -381, -197, -175], "900 K": [-786, -621, -459, -474]}, "b": {"300 K": [-550, -351, -156, -27], "600 K": [-613, -415, -218, -52], "900 K": [-651, -452, -255, -74]}, "c": {"300 K": [-555, -357, -161, -23], "600 K": [-616, -418, -220, -48], "900 K": [-651, -453, -255, -69]}}, "conductivity_over_relaxation_time_1e18_per_ohm_m_s": {"300 K": [0.039, 0.39, 3.8, 34], "600 K": [0.037, 0.37, 3.7, 34], "900 K": [0.036, 0.36, 3.6, 33]}, "conductivity_over_relaxation_time_by_axis_1e18_per_ohm_m_s": {"a": {"300 K": [9.6e-07, 9.2e-06, 6.5e-05, 0.0005], "600 K": [5.9e-07, 5.8e-06, 5.1e-05, 0.00068], "900 K": [6.3e-07, 6.6e-06, 6.6e-05, 0.0019]}, "b": {"300 K": [0.045, 0.45, 4.3, 39], "600 K": [0.042, 0.42, 4.1, 39], "900 K": [0.041, 0.41, 4.0, 38]}, "c": {"300 K": [0.072, 0.71, 7.1, 64], "600 K": [0.07, 0.7, 6.9, 63], "900 K": [0.068, 0.68, 6.8, 62]}}, "fermi_level_above_the_conduction_band_bottom_eV": {"300 K": [-0.12, -0.05, 0.02, 0.28], "600 K": [-0.27, -0.15, -0.01, 0.28], "900 K": [-0.43, -0.25, -0.06, 0.28]}, "conductivity_mass_in_electron_masses": {"300 K": [0.73, 0.73, 0.74, 0.82], "600 K": [0.76, 0.76, 0.76, 0.83], "900 K": [0.78, 0.78, 0.78, 0.84]}, "seebeck_mass_in_electron_masses": {"300 K": [1.6, 1.6, 1.4, 0.82], "600 K": [1.3, 1.3, 1.2, 0.83], "900 K": [1.1, 1.1, 1.1, 0.81]}, "highest_power_factor_over_relaxation_time_1e10_W_per_m_K2_s": {"300 K": 9.7, "600 K": 19, "900 K": 28}, "doping_at_that_power_factor_per_cm3": {"300 K": 9e+19, "600 K": 2e+20, "900 K": 3e+20}, "seebeck_coefficient_at_that_power_factor_microvolt_per_K": {"300 K": -165, "600 K": -168, "900 K": -170}, "gap_of_these_bands_eV": 2.77}, "structure": {"cell": {"a": 6.459, "b": 3.878, "c": 7.67}, "sites": [["W", "2a", 0, 0.0539, 0], ["O", "2a", 0, 0.0052, 0.2284], ["O", "2a", 0, 0.496, 0.481], ["F", "4c", 0.2798, 0.0186, 0.4654]], "relaxed_in": "r²SCAN+rVV10", "starting_structure": "a calculated one from the Materials Project"}, "ground_state": {"method": "r²SCAN+rVV10", "program": "dft", "energy_above_hull_meV_per_atom": 60, "magnetic_order": "none"}, "notes_on_the_results": {"notes": ["The bands have a gap of 2.77 eV, against a gap of 2.86 eV without spin–orbit coupling.", "Within 0.3 eV of their bottom, the conduction bands have minima at a point near k = (0.5, 0.05, 0) (2 valleys, in one spin–orbit branch). Here k is in the reciprocal axes of the conventional cell. Valleys with a barrier of under 15 meV between them count as one. Where the coupling parts the spins, a valley that is named for a point may lie beside it.", "The values without an axis are for grains of all orientations side by side. It can conduct under 5% as well along a as it does at best, so the coefficient there is of little use.", "The remaining notes are on the crystal's structure and ground state.", "The crystal lies 60 meV per atom above another structure of this formula, one from the Materials Project in space group Cmcm."]}, "run_times": {"this_property": ["r²SCAN single point, 2 runs (10 atoms): 7 s (54 k-points) and 16 s (200 k-points) on 4 vCPUs (Intel Xeon 6975P-C).", "r²SCAN single point with band energies, 3 runs (10 atoms, 54 k-points): from 5 s (bands at 10 k-points) to 20 s (bands at 87 k-points) on 4 vCPUs, summing to 41 s.", "r²SCAN+SOC single point with band energies, 3 runs (10 atoms, 54 k-points): from 27 s (bands at 45 k-points) to 51 s (bands at 174 k-points) on 16 vCPUs (Intel Xeon), summing to 1.9 min.", "BoltzTraP2, band interpolation and Boltzmann transport (10 atoms, 16 bands, 361 irreducible k-points): 5 s on 4 vCPUs (Intel Xeon).", "BoltzTraP2, band interpolation and search for valleys (10 atoms, 16 bands, 361 irreducible k-points): 3 s on 4 vCPUs (Intel Xeon).", "Together these used 35 vCPU-minutes."]}}